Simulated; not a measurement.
{"formula": "PuRh2", "space_group": "Fd-3m", "property": "a calculation that gave no result", "of": {"calculation": "a slab", "settings": {"faces": 3, "most_electrons": 2100, "hybrid_electrons": 1200, "states": true, "thickness": 12, "hybrid": false}, "face": "(1 1 1)", "cut": "1 of 2"}, "method": {"name": "a slab, for the crystal as relaxed in r²SCAN", "program": "dft"}, "notes": ["The remaining notes are on the crystal's structure and ground state.", "A partly filled 5f shell has several states in r²SCAN, and a calculation can end in one that is up to 0.1 eV per atom above the lowest, with another gap and another ranking of the magnetic orders. In our tests, r²SCAN's volumes for metals with moments on plutonium ran from 6% too small to 10% too large.", "The ground state's moments on plutonium are the spins alone, without the orbital moments that spin–orbit coupling brings. The real moments on plutonium, and their order, may be quite different, and in many such metals they vanish.", "DFT can miss strong correlation in the 5f bands of plutonium, so the real states at the Fermi level may be quite different.", "r²SCAN can give a metal moments that are too large, or that the real one lacks, and can choose the wrong order."], "caution": "The crystal's structure or ground state is in some doubt; see the notes after the results.", "structure": {"origin_choice": 2, "cell": {"a": 7.519}, "sites": [["Pu", "8a", 0.125, 0.125, 0.125], ["Rh", "16d", 0.5, 0.5, 0.5]], "relaxed_in": "r²SCAN", "starting_structure": "a measured one from the Crystallography Open Database"}, "ground_state": {"method": "r²SCAN", "program": "dft", "energy_above_hull_meV_per_atom": 0, "magnetic_order": "ferromagnetic", "kind_of_order_is_decided_in_this_method": false}, "notes_on_the_results": {"notes": ["The slab of (1 1 1) gave no values. A run needed more time or memory than it was given.", "The remaining notes are on the crystal's structure and ground state.", "The magnetic order is undecided, since an order that lay near or below parallel spins in rougher runs has no final run on this structure.", "A distortion to a lower symmetry shifts atoms by up to 0.03 Å, which is averaged out in the structure that is given.", "Spin–orbit coupling takes the ground state's density of states at the Fermi level from 1.13 to 1.44 per eV per atom. So large a change may come from a sharp peak, and is then unreliable."]}, "run_times": {"this_calculation": ["The learned potential PET-OMat, first guess at the structure, which DFT may not use (24 atoms): 9 s on 4 vCPUs (AMD EPYC).", "The learned potential PET-OMat, screening and relaxations of candidate slabs, 3 runs (at most 96 atoms): from 1.9 min (1 face) to 8.2 min (5 faces) on 16 vCPUs (AMD EPYC), summing to 14 min.", "r²SCAN relaxation in a fixed cell, with its SCF unconverged, 4 runs (72 atoms, 16 k-points, spin-polarised, cell with vacuum): 91 min to 3.8 h each on 32 vCPUs (Intel Xeon), summing to 12 h.", "r²SCAN relaxation in a fixed cell, with its SCF unconverged, 7 runs (spin-polarised, cell with vacuum): from 12 min (24 atoms, 35 k-points) to 3.4 h (48 atoms, 28 k-points) on 16 vCPUs, summing to 14 h.", "r²SCAN relaxation in a fixed cell, out of memory, 5 runs (spin-polarised, cell with vacuum): from 6 s (48 atoms, 28 k-points) to 10 s (72 atoms, 16 k-points) on 32 vCPUs (Intel Xeon), summing to 39 s.", "r²SCAN relaxation in a fixed cell, 2 runs (24 atoms, 35 k-points, spin-polarised, cell with vacuum, 8 steps): 52 to 71 min each on 16 vCPUs (Intel Xeon).", "r²SCAN relaxation in a fixed cell (24 atoms, 35 k-points, spin-polarised, cell with vacuum, 8 steps): 1.7 h on 32 vCPUs (Intel Xeon).", "r²SCAN single point, 2 runs (24 atoms, spin-polarised): 36 min (88 k-points, cell with vacuum) and 2.3 h (616 k-points) on 16 vCPUs (Intel Xeon).", "r²SCAN single point, 2 runs (24 atoms, 88 k-points, spin-polarised, cell with vacuum): 55 to 63 min each on 32 vCPUs (Intel Xeon).", "r²SCAN single point, with its SCF unconverged, 3 runs (24 atoms, spin-polarised): from 31 min (88 k-points, cell with vacuum) to 70 min (616 k-points) on 16 vCPUs (Intel Xeon), summing to 2.4 h.", "r²SCAN single point, out of memory (24 atoms, 616 k-points, spin-polarised): 3 s on 32 vCPUs (Intel Xeon).", "Together these used 853 vCPU-hours."]}}